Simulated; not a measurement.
{"title": "Selective deposition: H₂ [hydrogen] on what MoO₂(acac)₂ [bis(acetylacetonato)dioxomolybdenum] leaves on hydroxylated monoclinic ZrO₂(-111), with 4.5 bridging OH per nm²", "notation": "A star marks what is bound to the surface. ·H marks a molecule or ligand that has taken up a hydrogen. acac is acetylacetonato. ·H₂ marks one that has taken up two. Where an atom is called the face's, it may be the fragment's.", "series": [{"series": "Selective deposition: H₂ [hydrogen] on what MoO₂(acac)₂ [bis(acetylacetonato)dioxomolybdenum] leaves on each surface", "what_changes": "the surface"}, {"series": "Selective deposition: H₂ [hydrogen] on what each precursor leaves on hydroxylated monoclinic ZrO₂(-111), with 4.5 bridging OH per nm²", "what_changes": "the precursor"}, {"series": "Selective deposition: each co-reactant on what MoO₂(acac)₂ [bis(acetylacetonato)dioxomolybdenum] leaves on hydroxylated monoclinic ZrO₂(-111), with 4.5 bridging OH per nm²", "what_changes": "the co-reactant"}], "method": {"slab": "The slab was cut from the bulk crystal, with 3 trilayers, of which the lowest is held. Water was split on it, at places that were sought with the learned potential PET-MAD and ranked in r²SCAN+rVV10. Its back has the same ending, which is held too. It carries the product of the fastest first reaction that was found, O–H* + MoO₂(acac)₂ → O–MoO₂(acac)* + Hacac. For this record DFT relaxed all but the 45 held atoms of the slab's 142 (MoZr₃₆C₅H₁₈O₈₂), in a periodic cell of 11.97 by 12.18 Å at 114° (1.33 nm²) that is 30 Å high.", "dft": "Plane-wave PAW DFT, with a cutoff of 540 eV (around which the plane waves fade out), the Γ point alone, Gaussian smearing of 0.01 eV and a dipole correction. Each gas is one molecule in a box, at the same cutoff. Structures were converged on r²SCAN+rVV10's own forces, to 0.03 eV/Å unless a doubt says otherwise, by our optimiser, in which a learned potential only chooses the next point. Each energy is then a single point with a search for lower electronic states, magnetic ones included. The values in HSE06-D3(BJ), optB88-vdW, rev-vdW-DF2 and ωB97M-V are such single points on r²SCAN+rVV10's structures, and not those methods' own minima or saddles. ωB97M-V was run only where r²SCAN+rVV10 gives the slab a gap of over 1.2 eV in all the states concerned.", "search_for_poses": "The bound state is the lowest unreacted one that the searches for reactions met, so only places near the reacting sites were tried.", "search_for_reactions": "The sorts of reaction were chosen by rule, from the molecule's groups and the face's sites. Each was searched with the potential PET-MAD (PET-MAD-S 1.6, learned from r²SCAN without spin), with D3(BJ) added, from many docked starts at a few sites of each kind, by climbing from half-made bonds and by driving them. A second search with a learned potential proposed further paths. DFT followed the likeliest paths of the likeliest sorts, going by their tops and by how firmly their products are held. A product is its own path's, and a lower one may lie at another site. A saddle has a negative curvature in DFT, and was followed down on both sides. No barrier was searched for between the gas, the bound state and a path's own start. A lower path, or another reaction altogether, may exist.", "warnings": "The optimiser's points go through the program's interface for dynamics, which can warn of a trajectory's energy whenever the search jumps to an unrelated structure. A real change of electronic state at a given structure shows against its single point, and is then listed as a doubt.", "states": "All of these are r²SCAN+rVV10's, unless a key names another method. An atom's number is its place in the cell, and a bonded neighbour is any atom within about 1.3 times the sum of the covalent radii, which at a saddle can be a mere contact. Energies count from the surface before the step, with any arriving gas far away. An imaginary wavenumber is from DFT's curvature along a direction that the optimiser's model gave, so its size is a lower limit. Atoms' moments are Hirshfeld's. A slab's gap and edges are those of the whole thin slab at its k-points, surface states and underside included, so they aren't the material's own. Where a molecule has no bound empty level, its LUMO is a state of its box. The dipole is the whole cell's, and is positive where its positive end is on top. Lists of vibrations hold the other atoms still, and so can give a smaller imaginary one. Positions are those of the molecule and the atoms that hold it, with the vacuum along +z."}, "known_errors": ["This method's transition states missed our check against measurements: r²SCAN+rVV10 put 18 of 19, mostly of small molecules on silicon and metals, lower against the gas than experiments do, and was off by 0.38 eV on average (76% of their mean size, or 3.7 decades in a rate at 250 °C), and rev-vdW-DF2 by 0.30 eV (59%). A second check judged r²SCAN+rVV10's mean errors by pass marks that we fixed beforehand. Its measurements are mostly of small molecules, and its desorptions mostly of weakly bound ones, near 200 K. The 55 free-energy barriers to desorption from metals were 22% off, mostly too high, which passes, but is no better than guessing one value for all (rev-vdW-DF2 was 30% off, mostly too low, and misses). Without Au and Ag r²SCAN+rVV10's error is 32%, which would miss. The 31 on bare oxides and graphite were 18% off, which passes (rev-vdW-DF2 was 29% off, and misses). The 20 prefactors of desorption were 1.5 decades off, mostly too high, which only just passes, but is no better than guessing one value for all. The 16 free-energy barriers to a first reaction on metals were 26% off, mostly too low, which misses (rev-vdW-DF2 was 26% off, mostly too low, and misses). The 14 free-energy barriers to a layer's decomposition on metals were 51% off, mostly too high, which misses, and is no better than guessing one value for all (rev-vdW-DF2 was 50% off, and misses). The worst was four times too high, in a perfect layer that left its fragments no free site, and 3 more layers gave no value. The 10 chances that a precursor reacts at a collision were 4.2 decades off, too high in 8, which misses, and is no better than guessing one value for all (rev-vdW-DF2 was 4.0 decades off, too high in 8, and misses). About half of those references are our estimates from the dose that saturates a face, whereas the calculation is for its best site. The 12 chances that H₂ or CH₄ reacts at a collision with a metal were 1.6 decades off, too high in 12, which passes (rev-vdW-DF2 was 1.0 decades off, too high in 10, and passes). The 43 full layers' densities were 27% off, which misses. On metals the outcome was right for 42 of 43 molecules that react on heating, and 18 of 27 that leave whole, which misses. Another 5 of its slowest cases hadn't ended. No rate was checked for a precursor of Mo, Ru or Hf, on a native oxide, or for any precursor on a layer.", "In r²SCAN+rVV10, 39 bound states moved by 0.02 eV on average (1% of the binding), and by 0.2 eV at most. The tops of 34 fastest reactions moved by 0.11 eV (11% of the barrier): four were lower by 0.1 to 0.5 eV, and three were higher, the worst by 0.8 and 1.2 eV. Once a slower reaction's top fell by 0.5 eV, which made it the fastest. Both searches share their potentials and their rules for sites, so they can miss the same path.", "Outside the rates, energies are electronic ones, extrapolated to no smearing, with no zero-point, thermal or entropy terms and no spin–orbit coupling. They hold for this slab and coverage, and the slab's size wasn't varied for this case.", "The face is one ideal slab, without steps, defects or impurities other than any that its description names, and it carries one such molecule in each cell.", "These are calculated steps on ideal slabs, and no forecast of whether or where a film grows, even where the methods agree. A rule that we built on such steps called 22 of 50 published cases of selective deposition rightly (44%), where always saying “no selectivity” gets 25."], "doubts": ["Some of these results are doubtful; see the notes after them."], "binding": {"value": {"quantity": "adsorption energy, which is negative where it binds. With its sign turned it's the barrier to desorption, if none lies in the way of adsorption", "eV": {"r²SCAN+rVV10": -0.18, "HSE06-D3(BJ)": -0.19, "optB88-vdW": -0.17, "rev-vdW-DF2": -0.14, "ωB97M-V": -0.2}, "agreement": "The slab's 5 methods with dispersion agree on the sign, and span 0.06 eV, or 33% of r²SCAN+rVV10's value."}, "held_by": "no bond or hydrogen bond, going by distances", "shortest_distances_Å": {"its H to the face's Zr": 2.57}, "states": {"the surface alone": {"bonded_neighbours_Å": {"Zr101": "O80 1.98, O106 2.05, O112 2.09, O95 2.12, O110 2.16, O90 2.28"}, "bader_charges_e": {"Zr101": 2.64}, "gap_eV": {"r²SCAN+rVV10": 2.74, "HSE06-D3(BJ)": 3.79}, "band_edges_from_the_vacuum_eV": {"r²SCAN+rVV10": {"highest_filled": -5.84, "lowest_empty": -3.1}, "HSE06-D3(BJ)": {"highest_filled": -6.55, "lowest_empty": -2.76}}, "dipole_e_Å": 0.51}, "the free molecule": {"bonded_neighbours_Å": {"H143": "H144 0.74", "H144": "H143 0.74"}, "bader_charges_e": {"H143": 0.0, "H144": 0.0}, "homo_lumo_gap_eV": {"r²SCAN+rVV10": 10.91, "HSE06-D3(BJ)": 11.49}}, "the bound molecule": {"bonded_neighbours_Å": {"Zr101": "O80 1.99, O106 2.05, O112 2.09, O95 2.12, O110 2.16, O90 2.28", "H143": "H144 0.75", "H144": "H143 0.75"}, "bader_charges_e": {"Zr101": 2.64, "H143": 0.03, "H144": -0.02, "sum over the atoms from the gas": 0.01}, "gap_eV": {"r²SCAN+rVV10": 2.74, "HSE06-D3(BJ)": 3.78}, "dipole_e_Å": 0.54}}, "vibrations": {"method": "r²SCAN+rVV10, harmonic, with imaginary wavenumbers written as negative", "moving_atoms": "H2", "zero_point_energy_less_the_reactants_eV": 0.09, "wavenumbers_per_cm": [4297, 710, 335, 210, 185, 146]}, "positions_Å": "O80 4.56 2.94 12.42; O90 2.45 3.75 13.67; O95 6.59 3.85 14.45; Zr101 4.56 3.25 14.39; O106 4.18 5.23 14.76; O110 5.72 1.43 14.59; O112 3.30 1.75 15.14; H143 5.09 3.88 16.82; H144 5.01 3.14 16.95"}, "reactions": [{"sort": "transfer of its hydrogen to the fragment's acac", "equation": "MoO₂(acac)* + H₂ → MoHO₂* + Hacac", "reacting_bonds": {"where_the_path's_search_began": "at the grafted Mo, with the molecule's hydrogen going straight to the acac", "bonds_to_form": ["H144–O131", "Mo126–H143"], "bonds_to_break": ["H143–H144"], "bonds_free_to_break_or_stay": ["Mo126–O131", "Mo126–O135"]}, "outcome": "One saddle was found on the path.", "values": [{"quantity": "barrier, from the bound molecule to the highest saddle", "eV": {"r²SCAN+rVV10": 1.51, "HSE06-D3(BJ)": 1.51, "optB88-vdW": 1.5, "rev-vdW-DF2": 1.45, "ωB97M-V": 1.7}, "agreement": "The slab's 5 methods with dispersion span 0.25 eV, or 17% of r²SCAN+rVV10's value."}, {"quantity": "energy of the highest saddle, from the reactants apart", "eV": {"r²SCAN+rVV10": 1.33, "HSE06-D3(BJ)": 1.31, "optB88-vdW": 1.32, "rev-vdW-DF2": 1.31, "ωB97M-V": 1.5}, "agreement": "The slab's 5 methods with dispersion agree on the sign, and span 0.19 eV, or 14% of r²SCAN+rVV10's value."}, {"quantity": "reaction energy with all the products on the surface, from the reactants apart", "eV": {"r²SCAN+rVV10": 0.75, "HSE06-D3(BJ)": 0.59, "optB88-vdW": 0.74, "rev-vdW-DF2": 0.77, "ωB97M-V": 0.54}, "agreement": "The slab's 5 methods with dispersion agree on the sign, and span 0.23 eV, or 31% of r²SCAN+rVV10's value."}, {"quantity": "reaction energy with the by-product in the gas, from the reactants apart", "eV": {"r²SCAN+rVV10": 1.62, "HSE06-D3(BJ)": 1.42, "optB88-vdW": 1.6, "rev-vdW-DF2": 1.46, "ωB97M-V": 1.36}, "agreement": "The slab's 5 methods with dispersion agree on the sign, and span 0.26 eV, or 16% of r²SCAN+rVV10's value."}, {"quantity": "desorption energy of the by-product, which includes the surface's relaxation afterwards, with no barrier searched for", "eV": {"r²SCAN+rVV10": 0.87, "HSE06-D3(BJ)": 0.83, "optB88-vdW": 0.86, "rev-vdW-DF2": 0.69, "ωB97M-V": 0.82}, "agreement": "The slab's 5 methods with dispersion agree on the sign, and span 0.18 eV, or 21% of r²SCAN+rVV10's value."}], "notes": ["HSE06-D3(BJ)'s values are less sure, since the program warned of the surface after the step (dispersion reference change)."], "states": [{"state": "the path's start", "is": "a minimum", "energy_eV": -0.18, "lengths_Å": {"H144–O131": 4.65, "Mo126–H143": 4.96, "H143–H144": 0.75, "Mo126–O131": 2.04, "Mo126–O135": 2.22}, "bonded_neighbours_Å": {"Mo126": "O128 1.78, O119 1.79, O127 1.80, O131 2.04, O107 2.06, O135 2.22", "O131": "C130 1.29, Mo126 2.04", "O135": "C133 1.26, Mo126 2.22", "H143": "H144 0.75", "H144": "H143 0.75"}, "bader_charges_e": {"Mo126": 2.79, "O131": -1.21, "O135": -1.21, "H143": 0.03, "H144": -0.02, "sum over the atoms from the gas": 0.01}, "gap_eV": {"r²SCAN+rVV10": 2.74, "HSE06-D3(BJ)": 3.78}, "dipole_e_Å": 0.54}, {"state": "the saddle", "is": "a saddle", "energy_eV": 1.33, "lengths_Å": {"H144–O131": 1.29, "Mo126–H143": 1.9, "H143–H144": 0.95, "Mo126–O131": 2.85, "Mo126–O135": 2.11}, "angles_deg": {"H143–H144–O131": 169, "Mo126–O131–H144": 44, "H144–H143–Mo126": 91, "O131–Mo126–H143": 51, "O135–Mo126–H143": 70}, "imaginary_wavenumber_per_cm": 815, "bonded_neighbours_Å": {"Mo126": "O128 1.79, O127 1.79, O119 1.80, O107 2.09, O135 2.11, H143 1.90, H144 2.13", "O131": "C130 1.28", "O135": "C133 1.28, Mo126 2.11", "H143": "H144 0.95, Mo126 1.90", "H144": "H143 0.95, Mo126 2.13"}, "bader_charges_e": {"Mo126": 2.69, "O131": -1.16, "O135": -1.2, "H143": -0.32, "H144": 0.39}, "gap_eV": {"r²SCAN+rVV10": 2.82, "HSE06-D3(BJ)": 3.65}, "dipole_e_Å": 0.23}, {"state": "the path's end", "is": "a minimum", "energy_eV": 0.75, "lengths_Å": {"H144–O131": 1.0, "Mo126–H143": 1.72, "H143–H144": 3.37, "Mo126–O131": 4.08, "Mo126–O135": 2.26}, "bonded_neighbours_Å": {"Mo126": "H143 1.72, O128 1.76, O127 1.78, O119 1.79, O135 2.26, O107 2.31", "O131": "H144 1.00, C130 1.31", "O135": "C133 1.27, Mo126 2.26", "H143": "Mo126 1.72", "H144": "O131 1.00"}, "bader_charges_e": {"Mo126": 2.61, "O131": -1.18, "O135": -1.24, "H143": -0.35, "H144": 0.65}, "gap_eV": {"r²SCAN+rVV10": 3.02, "HSE06-D3(BJ)": 4.09}, "dipole_e_Å": 0.31}, {"state": "the surface after the step", "is": "a minimum", "lengths_Å": {"Mo126–H143": 1.73}, "bonded_neighbours_Å": {"Mo126": "H143 1.73, O128 1.74, O127 1.76, O119 1.76, O107 2.30", "H143": "Mo126 1.73"}, "bader_charges_e": {"Mo126": 2.57, "H143": -0.39}, "gap_eV": {"r²SCAN+rVV10": 2.78, "HSE06-D3(BJ)": 3.87}, "band_edges_from_the_vacuum_eV": {"r²SCAN+rVV10": {"highest_filled": -6.88, "lowest_empty": -4.1}, "HSE06-D3(BJ)": {"highest_filled": -7.54, "lowest_empty": -3.67}}, "dipole_e_Å": -0.26}, {"state": "the leaving gas", "is": "a molecule of C₅H₈O₂", "lengths_Å": {"H144–O131": 1.03}, "bonded_neighbours_Å": {"O131": "H144 1.03, C130 1.31", "O135": "C133 1.25", "H144": "O131 1.03"}, "bader_charges_e": {"O131": -1.2, "O135": -1.2, "H144": 0.64}, "homo_lumo_gap_eV": {"r²SCAN+rVV10": 4.08, "HSE06-D3(BJ)": 4.96}}], "vibrations_at_its_top": {"method": "r²SCAN+rVV10, harmonic, with imaginary wavenumbers written as negative", "moving_atoms": "C5H9O2", "zero_point_energy_less_the_reactants_eV": 0.13, "wavenumbers_per_cm": [3187, 3144, 3143, 3098, 3097, 3022, 3016, 1952, 1618, 1574, 1551, 1475, 1473, 1464, 1452, 1409, 1377, 1371, 1316, 1254, 1217, 1148, 1043, 1036, 1035, 1018, 951, 931, 823, 791, 680, 646, 564, 532, 424, 393, 274, 214, 176, 156, 141, 125, 94, 89, 49, 42, 36, -812]}, "positions_Å": {"the saddle": "O107 9.78 1.68 14.90; O119 7.76 1.50 16.40; Mo126 9.47 1.59 16.97; O127 10.08 3.26 16.78; O128 10.19 -0.01 16.65; C129 8.66 -2.39 19.18; C130 9.10 -0.97 19.22; O131 8.21 -0.12 18.87; C132 10.43 -0.67 19.59; C133 11.15 0.49 19.33; C134 12.57 0.59 19.82; O135 10.77 1.49 18.63; H136 7.61 -2.48 19.43; H137 9.26 -3.03 19.84; H138 8.80 -2.75 18.16; H139 10.98 -1.48 20.04; H140 13.24 0.38 18.98; H141 12.76 1.60 20.15; H142 12.78 -0.12 20.62; H143 8.53 2.06 18.56; H144 8.43 1.14 18.78", "the surface after the step": "O107 9.74 1.66 14.82; O119 7.75 1.52 16.47; Mo126 9.39 1.59 17.10; O127 10.14 3.16 16.88; O128 10.31 0.14 16.80; H143 9.14 1.53 18.81"}}, {"sort": "transfer of its hydrogen to the fragment's O", "equation": "MoO₂(acac)* + H₂ → MoHO(OH)(acac)*", "reacting_bonds": {"where_the_path's_search_began": "at the grafted Mo, with the molecule's hydrogen going straight to the O", "bonds_to_form": ["H144–O128", "Mo126–H143"], "bonds_to_break": ["H143–H144"]}, "outcome": "One saddle was found on the path.", "values": [{"quantity": "barrier, from the bound molecule to the highest saddle", "eV": {"r²SCAN+rVV10": 1.45, "HSE06-D3(BJ)": 1.48, "optB88-vdW": 1.52, "rev-vdW-DF2": 1.45, "ωB97M-V": 1.63}, "agreement": "The slab's 5 methods with dispersion span 0.18 eV, or 12% of r²SCAN+rVV10's value."}, {"quantity": "energy of the highest saddle, from the reactants apart", "eV": {"r²SCAN+rVV10": 1.27, "HSE06-D3(BJ)": 1.29, "optB88-vdW": 1.35, "rev-vdW-DF2": 1.3, "ωB97M-V": 1.44}, "agreement": "The slab's 5 methods with dispersion agree on the sign, and span 0.17 eV, or 13% of r²SCAN+rVV10's value."}, {"quantity": "reaction energy with all the products on the surface, from the reactants apart", "eV": {"r²SCAN+rVV10": 0.41, "HSE06-D3(BJ)": 0.28, "optB88-vdW": 0.51, "rev-vdW-DF2": 0.49, "ωB97M-V": 0.24}, "agreement": "The slab's 5 methods with dispersion agree on the sign, and span 0.27 eV, or 66% of r²SCAN+rVV10's value."}], "states": [{"state": "the saddle", "is": "a saddle", "energy_eV": 1.27, "lengths_Å": {"H144–O128": 1.25, "Mo126–H143": 1.95, "H143–H144": 1.0}, "angles_deg": {"H143–H144–O128": 145, "H144–H143–Mo126": 76}, "imaginary_wavenumber_per_cm": 1378, "bonded_neighbours_Å": {"Mo126": "O119 1.78, O127 1.80, O128 1.93, O107 2.05, O131 2.13, O135 2.14, H143 1.95, H144 1.96", "O128": "H144 1.25, Mo126 1.93, Zr100 2.20", "H143": "Mo126 1.95", "H144": "O128 1.25, Mo126 1.96"}, "bader_charges_e": {"Mo126": 2.72, "O128": -1.09, "H143": -0.32, "H144": 0.4, "sum over the atoms from the gas": 0.08}, "gap_eV": {"r²SCAN+rVV10": 2.72, "HSE06-D3(BJ)": 3.57}, "dipole_e_Å": 0.36}, {"state": "the path's end", "is": "a minimum", "energy_eV": 0.41, "lengths_Å": {"H144–O128": 0.96, "Mo126–H143": 1.71, "H143–H144": 2.11}, "bonded_neighbours_Å": {"Mo126": "H143 1.71, O119 1.77, O127 1.83, O128 2.02, O107 2.05, O131 2.14, O135 2.19", "O128": "H144 0.96, Mo126 2.02, Zr100 2.24", "H143": "Mo126 1.71", "H144": "O128 0.96"}, "bader_charges_e": {"Mo126": 2.63, "O128": -1.19, "H143": -0.26, "H144": 0.6, "sum over the atoms from the gas": 0.34}, "gap_eV": {"r²SCAN+rVV10": 2.44, "HSE06-D3(BJ)": 3.33}, "dipole_e_Å": 0.28}]}, {"sort": "addition of its H–H to the fragment's oxygen", "equation": "MoO₂(acac)* + H₂ → (MoO₂(acac)·H₂)*, with its H–H bond parted", "reacting_bonds": {"where_the_path's_search_began": "with its H going to an oxo ligand, and the H to an O atom bonded to one Mo and one Zr", "bonds_to_form": ["H143–O127", "H144–O128"], "bonds_to_break": ["H143–H144"]}, "outcome": "Two saddles were found on the path. Another proposed path has a saddle 0.23 eV lower in r²SCAN+rVV10, but was passed over, as its product was poorer or its other stages higher or not found. The product has a lower form, which DFT reached by first holding it as a triplet, and the way to it wasn't calculated. The reaction energy is that form's.", "doubts": ["Some of these results are doubtful; see the notes after them."], "values": [{"quantity": "barrier, from the bound molecule to the highest saddle", "eV": {"r²SCAN+rVV10": 1.81, "HSE06-D3(BJ)": 1.51, "optB88-vdW": 1.9, "rev-vdW-DF2": 1.82, "ωB97M-V": 1.59}, "agreement": "The slab's 5 methods with dispersion span 0.39 eV, or 22% of r²SCAN+rVV10's value."}, {"quantity": "energy of the highest saddle, from the reactants apart", "eV": {"r²SCAN+rVV10": 1.62, "HSE06-D3(BJ)": 1.32, "optB88-vdW": 1.73, "rev-vdW-DF2": 1.68, "ωB97M-V": 1.39}, "agreement": "The slab's 5 methods with dispersion agree on the sign, and span 0.41 eV, or 25% of r²SCAN+rVV10's value."}, {"quantity": "reaction energy with all the products on the surface, from the reactants apart", "eV": {"r²SCAN+rVV10": -0.3, "HSE06-D3(BJ)": -0.9, "optB88-vdW": 0.17, "rev-vdW-DF2": 0.19}, "agreement": "The slab's 4 methods with dispersion disagree on the sign, and span 1.09 eV, or 363% of r²SCAN+rVV10's value."}], "notes": ["Where two minima follow each other on the path, the saddle between them wasn't located. They can differ in conformation or in bonding."], "states": [{"state": "saddle 2", "is": "a saddle", "energy_eV": 1.62, "lengths_Å": {"H143–O127": 0.96, "H144–O128": 1.34, "H143–H144": 4.0}, "angles_deg": {"H144–H143–O127": 58, "H143–H144–O128": 94}, "imaginary_wavenumber_per_cm": 1211, "bonded_neighbours_Å": {"O127": "H143 0.96, Mo126 2.00, Zr103 2.24", "O128": "Mo126 2.00, Zr100 2.09", "H143": "O127 0.96", "H144": "Mo126 1.70"}, "bader_charges_e": {"O127": -1.2, "O128": -1.07, "H143": 0.59, "H144": 0.15, "sum over the atoms from the gas": 0.75}, "gap_eV": {"r²SCAN+rVV10": 1.41, "HSE06-D3(BJ)": 2.63}, "dipole_e_Å": 0.47, "other_bonds_since_the_reactants": "Mo126–H144 formed"}, {"state": "the settled product", "bonded_neighbours_Å": {"O127": "H143 0.96, Mo126 2.03, Zr103 2.24", "O128": "H144 0.96, Mo126 1.98, Zr100 2.29", "H143": "O127 0.96", "H144": "O128 0.96"}, "bader_charges_e": {"O127": -1.24, "O128": -1.22, "H143": 0.6, "H144": 0.59}, "moments_muB": {"cell": 2.0, "Mo126": 1.57}, "gap_eV": {"r²SCAN+rVV10": 1.08, "HSE06-D3(BJ)": 2.47}, "dipole_e_Å": 0.5}], "notes_on_the_results": {"doubts": ["The single point of the path's end, whose energy is the one used, lies 0.06 eV below the run that made its structure, so the two are probably in different electronic states."]}}], "rates": {"about": "Rates are by transition-state theory, from each named method's energies on r²SCAN+rVV10's structures, with a value for each temperature. The spread is the range of the methods' logarithms. rev-vdW-DF2 and optB88-vdW are close kin, so their agreement shows little. Gases are ideal, with their translation, rigid rotation, symmetry number and spin. Calculated vibrations are r²SCAN+rVV10's harmonic ones, of the whole molecule and of the surface's light atoms that it engages. A small imaginary one counts as real, and any under 50 cm⁻¹ is raised to that. Estimated vibrations come from a rule of ours, which turns a gas's rigid motions into soft vibrations and is fitted to calculated ones, so their prefactors are only typical ones. On 919 calculated states, most of them outside that fit, it misses the free energy's thermal part by 12% on average (about 13-fold in a rate at 280 °C), and by far more with bulky ligands, so it's shifted to match a like calculated state where there is one. Where H₂ meets a precursor's fragment, the estimate for a top or an added product is instead the median of the like calculated ones, which misses those by 7% on average. Every site is taken to cover 0.2 nm², to match the calculated one, to ignore its neighbours and to trap each molecule that strikes it while it's empty. Desorption follows from that by detailed balance. “At once” marks a constant over kT/h, about 10¹³ s⁻¹, where this theory fails and no spread is given. A reaction's rate is how fast an unreacted site is converted for good, if that were its only reaction. A product can fall back until its by-product leaves, or until a further step uses it up, which is assumed to take a second. Only the time that a site spends unreacted is counted, so a rate can exceed that step's. The rate includes the wait for a molecule, so it can't exceed the collisions, and methods that all reach that limit may still differ on the barrier. Tunnelling, other conformers and a weakly bound molecule's free gliding are left out, so the spread isn't the whole error. These are single steps on an ideal face, and not rates of growth.", "celsius": [150, 250, 350, 450], "gas_pressure_Pa": 10, "log10_collisions_with_a_site_per_second": [5.3, 5.2, 5.2, 5.1], "the_whole_molecule": {"vibrations": "calculated", "entropy_of_adsorption_J_per_mol_K_at_250_C_and_1_bar": -91, "desorption": {"log10_prefactor_per_second_at_250_C": 13.7, "arrhenius_activation_energy_eV_at_250_C": {"r²SCAN+rVV10": 0.08, "optB88-vdW": 0.07, "HSE06-D3(BJ)": 0.09, "ωB97M-V": 0.1}, "log10_rate_constant_per_second": {"r²SCAN+rVV10": [12.7, 12.9, 13.1, 13.1], "rev-vdW-DF2": ["at once", "at once", "at once", "at once"], "optB88-vdW": [12.9, 13.0, "at once", "at once"], "HSE06-D3(BJ)": [12.6, 12.8, 13.0, 13.0], "ωB97M-V": [12.6, 12.8, 12.9, 13.0]}}, "log10_share_of_sites_taken_if_it_did_not_react": {"r²SCAN+rVV10": [-7.5, -7.7, -7.9, -8.0], "rev-vdW-DF2": [-7.9, -8.1, -8.2, -8.3], "optB88-vdW": [-7.6, -7.8, -8.0, -8.0], "HSE06-D3(BJ)": [-7.4, -7.6, -7.8, -7.9], "ωB97M-V": [-7.3, -7.6, -7.8, -7.9], "spread": [0.6, 0.5, 0.4, 0.4]}}, "reactions": [{"equation": "MoO₂(acac)* + H₂ → MoHO₂* + Hacac", "vibrations": "calculated", "over_its_transition_state_from_the_bound_molecule": {"log10_prefactor_per_second_at_250_C": 11.5, "arrhenius_activation_energy_eV_at_250_C": {"r²SCAN+rVV10": 1.48, "rev-vdW-DF2": 1.43, "optB88-vdW": 1.47, "HSE06-D3(BJ)": 1.48, "ωB97M-V": 1.67}, "log10_rate_constant_per_second": {"r²SCAN+rVV10": [-6.2, -2.8, -0.5, 1.2], "rev-vdW-DF2": [-5.5, -2.2, 0.0, 1.5], "optB88-vdW": [-6.0, -2.6, -0.4, 1.2], "HSE06-D3(BJ)": [-6.1, -2.7, -0.5, 1.2], "ωB97M-V": [-8.4, -4.6, -2.0, -0.1], "spread": [2.9, 2.4, 2.0, 1.6]}}, "log10_reverse_rate_constant_per_second": {"r²SCAN+rVV10": [7.3, 8.4, 9.1, 9.7], "rev-vdW-DF2": [7.7, 8.7, 9.4, 9.9], "optB88-vdW": [7.2, 8.3, 9.1, 9.6], "HSE06-D3(BJ)": [5.6, 7.0, 8.0, 8.7], "ωB97M-V": [2.7, 4.7, 6.0, 7.0], "spread": [5.0, 4.0, 3.4, 2.9]}, "desorption_of_its_by_product": {"log10_prefactor_per_second_at_250_C": 17.8, "arrhenius_activation_energy_eV_at_250_C": {"r²SCAN+rVV10": 0.73, "rev-vdW-DF2": 0.54, "optB88-vdW": 0.72, "HSE06-D3(BJ)": 0.69, "ωB97M-V": 0.68}, "log10_rate_constant_per_second": {"r²SCAN+rVV10": [9.1, 10.7, 11.9, 12.6], "rev-vdW-DF2": [11.3, 12.5, "at once", "at once"], "optB88-vdW": [9.2, 10.8, 11.9, 12.7], "HSE06-D3(BJ)": [9.6, 11.2, 12.2, 12.9], "ωB97M-V": [9.7, 11.2, 12.3, 13.0], "spread": [2.2, 1.8, null, null]}}, "log10_chance_that_a_colliding_molecule_reacts_before_it_leaves": {"r²SCAN+rVV10": [-18.9, -15.7, -13.5, -12.0], "rev-vdW-DF2": [-18.7, -15.5, -13.4, -11.8], "optB88-vdW": [-18.9, -15.7, -13.5, -11.9], "HSE06-D3(BJ)": [-18.7, -15.6, -13.4, -11.9], "ωB97M-V": [-20.9, -17.4, -14.9, -13.2], "spread": [2.2, 1.9, 1.5, 1.4]}, "log10_rate_per_site_per_second_if_it_were_the_only_reaction": {"r²SCAN+rVV10": [-13.7, -10.5, -8.4, -6.8], "rev-vdW-DF2": [-13.4, -10.3, -8.2, -6.7], "optB88-vdW": [-13.6, -10.5, -8.3, -6.8], "HSE06-D3(BJ)": [-13.5, -10.4, -8.3, -6.7], "ωB97M-V": [-15.7, -12.2, -9.8, -8.0], "spread": [2.3, 1.9, 1.6, 1.3]}}, {"equation": "MoO₂(acac)* + H₂ → MoHO(OH)(acac)*", "note": "By r²SCAN+rVV10 at 150 °C its product mostly falls back, so its rate rests on the assumed further step, and would be higher if that is quicker.", "vibrations": "calculated and estimated", "over_its_transition_state_from_the_bound_molecule": {"log10_prefactor_per_second_at_250_C": 11.3, "log10_rate_constant_per_second": {"r²SCAN+rVV10": [-5.6, -2.4, -0.2, 1.4], "rev-vdW-DF2": [-5.5, -2.3, -0.1, 1.4], "optB88-vdW": [-6.4, -3.1, -0.8, 0.9], "HSE06-D3(BJ)": [-5.9, -2.6, -0.4, 1.2], "ωB97M-V": [-7.8, -4.1, -1.6, 0.1], "spread": [2.3, 1.8, 1.5, 1.3]}}, "log10_rate_per_site_per_second_if_it_were_the_only_reaction": {"r²SCAN+rVV10": [-17.2, -15.9, -15.0, -14.4], "rev-vdW-DF2": [-18.2, -16.7, -15.7, -15.0], "optB88-vdW": [-18.4, -16.9, -15.9, -15.1], "HSE06-D3(BJ)": [-15.7, -14.7, -14.0, -13.6], "ωB97M-V": [-15.4, -14.3, -13.7, -13.3], "spread": [3.0, 2.6, 2.2, 1.8]}}, {"equation": "MoO₂(acac)* + H₂ → (MoO₂(acac)·H₂)*, with its H–H bond parted", "vibrations": "calculated", "over_its_transition_state_from_the_bound_molecule": {"log10_prefactor_per_second_at_250_C": 11.9, "log10_rate_constant_per_second": {"r²SCAN+rVV10": [-10.2, -6.0, -3.1, -1.1], "rev-vdW-DF2": [-10.4, -6.1, -3.3, -1.2], "optB88-vdW": [-11.4, -6.9, -3.9, -1.7], "HSE06-D3(BJ)": [-6.7, -3.1, -0.7, 1.0], "spread": [4.7, 3.8, 3.2, 2.7]}}, "log10_rate_per_site_per_second_if_it_were_the_only_reaction": {"r²SCAN+rVV10": [-17.7, -13.7, -11.0, -9.2], "rev-vdW-DF2": [-18.4, -14.3, -12.5, -12.0], "optB88-vdW": [-19.0, -14.8, -12.5, -11.9], "HSE06-D3(BJ)": [-14.0, -10.8, -8.5, -6.9], "spread": [5.0, 4.0, 4.0, 5.1]}}]}, "notes_on_the_results": {"doubts": ["Every OH bridges two Zr, whereas half of those on the like face of HfO₂ are terminal, so the two differ in their sites as well as their cation.", "The fragment is taken as given. By r²SCAN+rVV10 at 250 °C and 10 Pa it forms at 10^4.0 s⁻¹ for each site.", "D3's coefficients for Mo switch near these structures, by a step of about 0.10 eV for each such atom, so HSE06-D3(BJ)'s values are less sure."]}, "run_times": ["r²SCAN+rVV10 relaxation, with the learned potential PET-MAD choosing the steps, 13 runs (129 to 144 atoms): 74 to 671 s each on 16 vCPUs (AMD EPYC, Intel Xeon).", "r²SCAN+rVV10 single point, with a search for lower electronic states, 24 runs (129 to 144 atoms): 130 to 756 s each on 16 vCPUs (AMD EPYC, Intel Xeon).", "r²SCAN+rVV10 relaxation of a molecule in the DFT code, with the learned potential PET-MAD choosing the steps, 2 runs (2 to 15 atoms): 13 to 73 s each on 8 vCPUs (AMD EPYC, Intel Xeon).", "r²SCAN+rVV10 single point of a molecule in the DFT code, with a search for lower electronic states, 2 runs (2 to 15 atoms): 18 to 56 s each on 8 vCPUs (AMD EPYC, Intel Xeon).", "search for the step's paths with the learned potential PET-MAD and D3(BJ), 3 runs (144 atoms): 2,367 to 6,353 s each on 16 vCPUs (AMD EPYC).", "first guesses at the step's saddles with the learned potential PET-MAD and D3(BJ), 3 runs (144 atoms): 632 to 778 s each on 16 vCPUs (AMD EPYC).", "searches for saddles and their ends with a learned potential, and not DFT, 9 runs (144 atoms): 8 to 581 s each on one shared H100.", "turning groups about their bonds, with no energies, 3 runs: 2 to 3 s each on 4 vCPUs (Intel Xeon).", "checks of the proposed structures with the learned potential PET-MAD and D3(BJ), 3 runs (144 atoms): 164 to 328 s each on 8 vCPUs (Intel Xeon).", "r²SCAN+rVV10 search for saddles and their ends in the DFT code, with the learned potential PET-MAD choosing the steps, 3 runs (144 atoms): 404 to 1,828 s each on 32 vCPUs (AMD EPYC).", "anneals by molecular dynamics, and relaxations with a learned potential, and not DFT, 3 runs (129 to 144 atoms): 40 to 78 s each on one shared H100.", "rev-vdW-DF2 single point of a molecule in the DFT code, with a search for lower electronic states, 2 runs (2 to 15 atoms): 10 to 60 s each on 8 vCPUs (AMD EPYC, Intel Xeon).", "optB88-vdW single point of a molecule in the DFT code, with a search for lower electronic states, 2 runs (2 to 15 atoms): 10 to 66 s each on 8 vCPUs (AMD EPYC, Intel Xeon).", "HSE06-D3(BJ) single point of a molecule in the DFT code, with a search for lower electronic states, 2 runs (2 to 15 atoms): 9 to 103 s each on 8 vCPUs (AMD EPYC, Intel Xeon).", "ωB97M-V single point of a molecule in the DFT code, with a search for lower electronic states, 2 runs (2 to 15 atoms): 25 to 251 s each on 8 vCPUs (AMD EPYC, Intel Xeon).", "rev-vdW-DF2 single point, with a search for lower electronic states, 2 runs (142 to 144 atoms): 161 to 318 s each on 16 vCPUs (Intel Xeon).", "optB88-vdW single point, with a search for lower electronic states, 2 runs (142 to 144 atoms): 121 to 252 s each on 16 vCPUs (Intel Xeon).", "HSE06-D3(BJ) single point, with a search for lower electronic states, 2 runs (142 to 144 atoms): 594 to 1,135 s each on 16 vCPUs (Intel Xeon).", "ωB97M-V single point, with a search for lower electronic states (142 atoms): 1,780 s on 16 vCPUs (AMD EPYC).", "rev-vdW-DF2 single points on 3 structures in the DFT code, with a search for lower electronic states (144 atoms): 586 s on 16 vCPUs (Intel Xeon).", "optB88-vdW single points on 3 structures in the DFT code, with a search for lower electronic states (144 atoms): 241 s on 16 vCPUs (Intel Xeon).", "HSE06-D3(BJ) single points on 3 structures in the DFT code, with a search for lower electronic states (144 atoms): 1,575 s on 16 vCPUs (AMD EPYC).", "ωB97M-V single points on 3 structures in the DFT code, with a search for lower electronic states (144 atoms): 10,060 s on 16 vCPUs (Intel Xeon).", "rev-vdW-DF2 single points on 4 structures in the DFT code, with a search for lower electronic states, 2 runs (144 atoms): 191 to 1,424 s each on 16 vCPUs (AMD EPYC, Intel Xeon).", "optB88-vdW single points on 4 structures in the DFT code, with a search for lower electronic states, 2 runs (144 atoms): 280 to 795 s each on 16 vCPUs (AMD EPYC).", "HSE06-D3(BJ) single points on 4 structures in the DFT code, with a search for lower electronic states, 2 runs (144 atoms): 3,065 to 4,344 s each on 16 vCPUs (AMD EPYC, Intel Xeon).", "ωB97M-V single points on 4 structures in the DFT code, with a search for lower electronic states, 2 runs (144 atoms): 5,998 to 30,548 s each on 16 vCPUs (AMD EPYC, Intel Xeon).", "r²SCAN+rVV10 force constants by finite differences in the DFT code, 11 runs (129 to 144 atoms): 159 to 2,735 s each on 16 vCPUs (AMD EPYC, Intel Xeon).", "r²SCAN+rVV10 force constants by finite differences in the DFT code, 2 runs (2 to 15 atoms): 25 to 365 s each on 8 vCPUs (AMD EPYC)."]}